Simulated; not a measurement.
{"step": "CH3CH(C)NCHCNC(CH2)CH2* → CH3CH(C)NCHCNC(CH)CH2* + H*", "face": "Ni(111)", "about": "Part of a network of reactions for the thermal atomic layer deposition of Ni on itself. The slab was cut from the crystal at rev-vdW-DF2's lattice (a = 3.497 Å), and is 6.1 Å thick, with its lowest 50% of atoms held. It's a magnet in rev-vdW-DF2, with up to 0.7 μB on an atom, and the learned potentials that proposed its structures take no spin. In rev-vdW-DF2's tests of this slab with Cl, CO and an adatom, a finer k-mesh than the energies' moved an energy of adsorption by up to 0.01 eV (0.8%), a wider cell (where the site was the same) by 0.007 eV (0.4%), and more held layers by 0.01 eV (0.6%), where the percentages are of those energies' mean size. r²SCAN+rVV10 makes the clean slab a stronger magnet than rev-vdW-DF2 does (0.81 μB an atom against 0.65), and can stand apart on it: counted from CH₄ and H₂, it puts a C atom 0.48 eV higher, against at most 0.13 on the pure metals without spin.", "method": "Plane-wave PAW DFT in our DFT code. rev-vdW-DF2 made the structures and vibrations, from starts that learned potentials proposed, and r²SCAN+rVV10, optB88-vdW and RPBE are single points on those structures. optB88-vdW is close kin to rev-vdW-DF2, so their agreement shows little, and RPBE has no dispersion, so it binds large fragments too weakly. A star marks what is adsorbed. Each fragment is alone in its cell on a clean face, where a film that grows is crowded and rough. Energies are electronic, with no zero-point energy unless they say so. The slab is Ni100, with its lowest 50 atoms held, in a cell of 1.32 nm² by 22.5 Å, with a dipole correction. Its k-mesh is 2×2 shifted for structures and 2×2 shifted for energies, which are extrapolated from a Gaussian smearing of 0.2 eV. Each energy had a search for lower electronic states. rev-vdW-DF2's also tested for a magnet, and the other methods have spin only where it found one. Wavenumbers are with the slab held still, so by the reduced mass the stretch of a bond to one of its atoms is too low, by up to about half where that atom is much the lighter. Reactants and products are each at their lowest found, and apart, from runs that aren't among those timed here. Atoms count as bonded within 1.22 times the sum of their covalent radii plus 0.1 Å, and hollows of different stacking aren't told apart.", "search": "The learned potential PET-MAD began 18 scans and 40 guesses with the bonds half made, and refined the lowest, which it also tried at 24 other places. Another learned potential climbed from 32 copies of the lowest tops. DFT tried 3 of the lowest paths, and a lower one may exist. Moves between sites and conformers are taken to be faster than the step. One calculator jumped between all these structures, which is the likely cause of any warning on its trajectory's energy.", "known_errors": ["Against 15 barriers of small molecules on Ru, Rh, Ir and NiAl, derived from measurements (three are those of functionals that match molecular beams, one of them RPBE), the mean absolute error was 0.41 eV (46% of the mean size) in rev-vdW-DF2, 0.50 (55%) in r²SCAN+rVV10, 0.35 (39%) in optB88-vdW and 0.16 (18%) in RPBE. On average rev-vdW-DF2 put the 7 from the gas 0.56 eV (77%) too low, the 5 splittings on the surface 0.29 eV (31%) too low and the 3 recombinations 0.28 eV (22%) too high. In rev-vdW-DF2, 29 differences between them of over 0.2 eV (0.87 on average) were 58% off, and 86% had the right sign. So rev-vdW-DF2 missed our pass mark (0.2 eV and 25%, with differences under 50% off and 85% right in sign). RPBE met it. Trends between faces are barely tested. No measured case had a halogen, a precursor or a large ligand, or was on Mo or a silicide.", "A random 162 steps were searched again on PET-MAD alone, about three times as hard and from another seed. In rev-vdW-DF2 its top was over 0.1 eV lower (about 14% of a typical barrier) in 24, and that much higher in 11. Only 10 of the lower ones were converged saddles that lead to the products, and those were at most 0.5 eV lower.", "As a test of the program alone, VASP made r²SCAN+rVV10 single points on the same structures for 1099 steps of smaller fragments without spin. Its barriers differed from our DFT code's by a mean 0.004 eV (0.6% of their mean size), and by at most 0.03."], "outcome": "The top is a saddle that was converged on DFT's forces, with a negative curvature along its mode. DFT relaxations from its two sides gave the structures before and after it. Those could stop at 0.05 eV/Å, so either may be a shelf and no true minimum.", "top_above_the_reactants_eV": {"rev-vdW-DF2": 1.08, "r²SCAN+rVV10": 1.2, "optB88-vdW": 1.23, "RPBE": 1.3, "range": "0.22 eV, 18% of their mean size (0.15 eV without RPBE)"}, "reaction_energy_eV": {"rev-vdW-DF2": 0.43, "r²SCAN+rVV10": 0.51, "optB88-vdW": 0.57, "RPBE": 0.61, "range": "0.18 eV, 34% of their mean size (0.14 eV without RPBE)", "signs": "agree"}, "rates": {"about": "By transition-state theory, at kT/h over the highest in free energy of the top and the two sides, with no tunnelling, diffusion or count of equivalent paths. Where two fragments meet, a constant is per site, and is to be multiplied by both coverages. The adsorbate's atoms vibrate harmonically on a rigid slab, with imaginary modes and those under 50 cm⁻¹ raised to that, which understates the entropy of what is loosely bound.", "°C": [200, 300, 400], "forward": {"rev-vdW-DF2_zero_point_change_to_the_top_eV": -0.21, "rev-vdW-DF2_prefactor_over_the_top_at_300_°C_per_s": "1.2e+13", "log10_rate_constant_per_s": {"rev-vdW-DF2": [3.6, 5.4, 6.6], "r²SCAN+rVV10": [2.4, 4.3, 5.7], "optB88-vdW": [2.0, 4.0, 5.5], "RPBE": [1.3, 3.5, 5.0], "range": [2.3, 1.9, 1.6], "range_without_RPBE": [1.6, 1.4, 1.1]}}, "backward": {"rev-vdW-DF2_zero_point_change_to_the_top_eV": -0.04, "rev-vdW-DF2_prefactor_over_the_top_at_300_°C_per_s": "1.8e+13", "log10_rate_constant_per_s": {"rev-vdW-DF2": [6.6, 7.8, 8.7], "r²SCAN+rVV10": [6.2, 7.5, 8.5], "optB88-vdW": [6.5, 7.8, 8.7], "RPBE": [6.2, 7.5, 8.4], "range": [0.4, 0.3, 0.3], "range_without_RPBE": [0.4, 0.3, 0.2]}}}, "in_rev-vdW-DF2": {"apart": {"CH3CH(C)NCHCNC(CH2)CH2*": "C to 3 Ni (×2); N to 1 Ni (×2); C to 1 Ni (×4)", "CH3CH(C)NCHCNC(CH)CH2*": "C to 3 Ni (×3); N to 1 Ni (×2); C to 1 Ni (×3)", "H*": "H to 3 Ni"}, "along_the_path": {"before": {"eV_against_the_top_on_the_structures_mesh": -1.06, "parting_C17–H19_Å": 1.1, "bonded": "C to 3 Ni (×2); N to 1 Ni (×2); C to 1 Ni (×4)"}, "top": {"eV_against_the_top_on_the_structures_mesh": 0.0, "parting_C17–H19_Å": 1.83, "bonded": "C to 3 Ni (×3); N to 1 Ni (×2); C to 1 Ni (×2); C to 2 Ni; H to 1 Ni"}, "after": {"eV_against_the_top_on_the_structures_mesh": -0.51, "parting_C17–H19_Å": 2.94, "bonded": "C to 3 Ni (×3); N to 1 Ni (×2); C to 1 Ni (×3); H to 3 Ni"}}, "at_the_top": {"bonds_to_the_slab_Å": {"C1–Ni(s)": [1.83, 1.83, 1.89], "N8–Ni(s)": [1.92], "C9–Ni(s)": [2.22], "C11–Ni(s)": [1.88, 2.06, 2.31], "N12–Ni(s)": [1.95], "C13–Ni(s)": [1.97], "C14–Ni(s)": [2.21, 2.33], "C17–Ni(s)": [1.87, 2.06, 2.22], "H19–Ni(s)": [1.49]}, "own_bonds_Å": {"C1–C2": 1.53, "C2–C4": 1.53, "C2–N8": 1.49, "N8–C9": 1.34, "C9–C11": 1.45, "C11–N12": 1.39, "N12–C13": 1.39, "C13–C14": 1.46, "C13–C17": 1.48}, "bader_charge_e": -1.45, "bader_charges_e": {"C1": -0.46, "C2": 0.33, "C4": 0.03, "N8": -1.0, "C9": 0.44, "C11": 0.13, "N12": -1.0, "C13": 0.32, "C14": -0.18, "C17": -0.3}, "work_function_eV": {"clean": 5.34, "with_it": 4.47}, "d_band_centre_of_the_bonded_atoms_when_clean_eV": -1.46, "moment_of_the_cell_μB": {"clean": 64.57, "with_it": 59.66}, "largest_move_of_a_slab_atom_Å": 0.25, "wavenumbers_cm-1": "774i 94 115 164 185 200 201 233 243 249 266 329 362 373 393 420 453 472 543 554 570 586 608 631 677 706 806 825 870 870 907 956 1015 1023 1043 1052 1070 1166 1198 1217 1236 1249 1288 1344 1360 1387 1426 1429 1849 2890 2892 2938 2986 2988 3013 3017 3066", "structure_Å": "C1 0.00 0.00 1.17; C2 -0.84 0.22 2.43; H3 -0.95 -0.74 2.98; C4 -0.26 1.28 3.36; H5 -0.89 1.40 4.25; H6 0.75 0.98 3.69; H7 -0.18 2.24 2.84; N8 -2.16 0.66 1.90; C9 -3.27 -0.05 2.17; H10 -3.27 -0.78 2.99; C11 -4.49 0.30 1.47; N12 -5.76 -0.12 1.84; C13 -6.79 0.82 1.85; C14 -6.54 2.25 1.97; H15 -7.38 2.84 2.36; H16 -5.56 2.55 2.36; C17 -8.16 0.43 1.48; H18 -8.97 0.80 2.15; H19 -8.31 -1.39 1.52; Ni(s) -0.98 -0.88 -0.10; Ni(s) 1.42 -0.80 0.22; Ni(s) 0.33 1.38 0.01; Ni(s) -2.12 1.38 0.12; Ni(s) -3.45 -0.82 0.10; Ni(s) -5.88 -0.88 0.06; Ni(s) -4.57 1.41 -0.04; Ni(s) -7.12 1.42 0.01; Ni(s) -5.88 3.49 0.11; Ni(s) -8.41 -0.85 0.14; Ni(s) -9.57 1.37 0.04"}}, "notes": ["Whatever has over nine atoms other than H is in a wider cell than the rest. Each energy is taken against its own cell's clean slab."], "run_times": ["a search for a fragment's poses with the learned potential PET-MAD (119 atoms): 1,455 s on 16 vCPUs (AMD EPYC).", "a search for a step's saddles with the learned potential PET-MAD (119 atoms): 1,212 s on 16 vCPUs (Intel Xeon).", "rev-vdW-DF2 search for a saddle and its ends in our DFT code, with the learned potential PET-MAD choosing the steps (119 atoms): 2,788 s on 16 vCPUs (Intel Xeon).", "rev-vdW-DF2 relaxation of a slab in our DFT code (100 atoms): 535 s on 16 vCPUs (Intel Xeon).", "rev-vdW-DF2 single point on a slab in our DFT code, with a search for lower electronic states, 3 runs (100 to 119 atoms): 277 to 334 s each on 16 vCPUs (AMD EPYC, Intel Xeon).", "r²SCAN+rVV10 single point on a slab in our DFT code, with a search for lower electronic states, 2 runs (100 to 119 atoms): 543 to 841 s each on 16 vCPUs (AMD EPYC).", "optB88-vdW single point on a slab in our DFT code, with a search for lower electronic states, 2 runs (100 to 119 atoms): 272 to 302 s each on 16 vCPUs (AMD EPYC).", "RPBE single point on a slab in our DFT code, with a search for lower electronic states, 2 runs (100 to 119 atoms): 229 to 254 s each on 16 vCPUs (AMD EPYC).", "searches for saddles and their ends with a learned potential, and not DFT (119 atoms): 18 s on one shared H100.", "rev-vdW-DF2 force constants of an adsorbate by finite differences in our DFT code, 4 runs (119 atoms): 1,222 to 2,920 s each on 16 vCPUs (AMD EPYC, Intel Xeon)."]}